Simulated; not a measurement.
{"molecule": "GaH2(OSiMe3)", "what": "The cross section and rate for the ionisation of dihydrido(trimethylsiloxo)gallium by electrons, with its polarisability, in the gas", "formula": "C3H11GaOSi", "ligands": {"OSiMe3": "trimethylsiloxo"}, "about": "Each species is calculated as one molecule in vacuum, in its lowest form found. Molecules are chosen to fill series, and some have never been made.", "series": ["The ions of MH2(OSiMe3), in the gas", "The ions of Ga(OSiMe3)X2, in the gas", "The ions of GaH2X, in the gas"], "method": {"structure": "The lowest form found of the neutral, a singlet, from starts that the learned potential OrbMol-v2 proposed. It was relaxed in ωB97X-D3(BJ), in PySCF.", "cross_section": "The binary-encounter-Bethe (BEB) model of Kim and Rudd (Phys. Rev. A 50, 3954), a formula with no fitted constant, on the binding and kinetic energies of Hartree–Fock orbitals from PySCF 2.15.1. Those are in def2-TZVP. The level with the largest share (95%) of the orbital that ωB97X-D3(BJ)'s ion lacks is moved to ωB97M-V's vertical ionisation energy, as is any that lies above that, and the others keep Hartree–Fock's energies, which are often too deep. The rates depend strongly on those levels, so they're rougher than the peak. It's the total over all the ions that a collision gives, but leaves out excitation followed by autoionisation. Orbitals of like energies are listed together. Atoms beyond Ne have that basis uncontracted, and SBKJC core potentials, after Huo and Kim (Chem. Phys. Lett. 319, 576). Ionisation from those cores is left out.", "on_G₀W₀'s_levels": "The same sum, on ωB97X-D3(BJ)'s orbitals in that basis, with their binding energies from PySCF's G₀W₀ (density-fitted, by analytic continuation), and with no level moved. Each estimates a band of the photoelectron spectrum, without spin–orbit coupling, though beyond about 20 eV a real band often breaks up into satellites. Levels that DFT puts deeper than 40 eV only keep DFT's energies, and are marked so. A level's make-up is Löwdin's, in the free atoms' orbitals.", "dipole_and_polarisability": "ωB97M-V without its VV10 term, in PySCF, with all electrons in x2c-TZVPPall and diffuse functions. The polarisability is the electronic part alone, from the dipole in small static fields."}, "checks_against_measurements": ["On 13 measured peak cross sections of main-group molecules (etchants, CO2 and halides of Si, Ga, Ge and Sn), BEB on Hartree–Fock's levels is off by a mean of 1.54 Å² (20.6%), and it misses the limits that were set beforehand (20% in values, 50% in their differences, and 85% of those with the right sign). Its mean signed error is -9.8%, and its largest is 3.71 Å². Its differences between related molecules are 38% off, and 10 of the 11 that are clearly not zero have the right sign. On those 13, BEB on G₀W₀'s levels is off by 22.7%, and misses the limits too. On 7 more (alcohols, oxides of nitrogen and C2H2), which are too few to judge, the two are off by 12.5% and 20.6%, or 16.1% and 19.5% with a rough value for SiMe4.", "The rates, and the cross sections away from the peak, aren't checked.", "On 240 measured photoelectron bands up to 20 eV, of 50 small closed-shell molecules with no metal (matched in order), G₀W₀ is off by a mean of 0.24 eV (1.6%) and at most 1.0 eV, which passes the limit of 3% that was set beforehand. On 58 measured first bands of closed shells, many with heavy atoms, G₀W₀ is off by a mean of 0.15 eV (1.3%) and at most 0.5 eV, which passes the limit of 3% that was set beforehand. Radicals' aren't checked.", "On 16 measured polarisabilities (of hydrides, halides, three metallocenes and OsO4), ωB97M-V is off by a mean of 0.31 Å³ (3.6%), which passes the limit of 6% that was set beforehand, as do its trends. It had no case like this one, so this counts as unchecked."], "vertical_ionisation_energy_eV": {"ωB97M-V": 9.91, "PBE0-D3(BJ)": 9.53, "r²SCAN-D4": 9.27, "B2GP-PLYP-D3(BJ)": 9.94, "CCSD(T)": 10.11}, "Hartree–Fock_orbitals_[binding_eV,kinetic_eV,electrons]": [[11.2, 36.0, 4, "moved to the ionisation energy"], [11.8, 25.3, 2], [13.5, 45.6, 2], [13.6, 39.4, 4], [14.2, 26.6, 2], [14.7, 26.9, 4], [15.1, 23.9, 2], [15.3, 26.0, 4], [16.1, 28.0, 2], [18.3, 39.2, 2], [24.9, 32.9, 4], [26.0, 30.3, 2], [32.0, 332.2, 4], [32.2, 351.3, 6], [35.2, 104.4, 2], [123.4, 166.7, 6], [179.3, 88.6, 2], [304.6, 435.9, 6], [558.4, 794.4, 2]], "BEB_cross_section_Å²": {"10 eV": 0.022, "12 eV": 0.554, "15 eV": 1.9, "20 eV": 5.83, "30 eV": 11.3, "50 eV": 15.9, "70 eV": 16.9, "100 eV": 16.5, "200 eV": 13.2, "500 eV": 7.9, "1000 eV": 4.87}, "its_peak": {"eV": 75, "Å²": 16.9}, "BEB_rate_coefficient_for_Maxwellian_electrons_m³_per_s": {"kT = 2 eV": {"value": 3.4e-16, "with_the_methods'_highest_and_lowest_ionisation_energies": [3.1e-16, 4.6e-16]}, "kT = 3 eV": {"value": 2.9e-15, "with_the_methods'_highest_and_lowest_ionisation_energies": [2.8e-15, 3.5e-15]}, "kT = 5 eV": {"value": 2e-14, "with_the_methods'_highest_and_lowest_ionisation_energies": [2e-14, 2.3e-14]}, "kT = 10 eV": {"value": 1.1e-13, "with_the_methods'_highest_and_lowest_ionisation_energies": [1.1e-13, 1.2e-13]}}, "on_G₀W₀'s_levels": {"G₀W₀_levels_[binding_eV,kinetic_eV,electrons,make-up]": [[10.3, 41.1, 4, "48% C 2p, 26% O 2p"], [11.3, 29.8, 2, "44% H 1s"], [12.1, 45.6, 2, "54% O 2p, 23% C 2p"], [12.6, 41.2, 4, "38% O 2p, 24% H 1s"], [13.5, 27.2, 2, "58% C 2p, 40% H 1s"], [13.9, 27.3, 4, "55% C 2p, 35% H 1s"], [14.4, 25.2, 6, "54% C 2p, 32% H 1s"], [15.0, 26.8, 2, "32% C 2p, 23% H 1s"], [16.8, 37.6, 2, "40% O 2p, 21% Ga 4s"], [22.0, 33.8, 4, "51% C 2s, 37% H 1s"], [22.8, 33.6, 2, "48% C 2s, 33% H 1s"], [26.4, 345.0, 6, "96% Ga 3d"], [26.8, 351.4, 4, "99% Ga 3d"], [29.5, 86.3, 2, "71% O 2s"], [105.5, 165.6, 6, "100% Ga 3p", "DFT's"], [156.3, 87.9, 2, "99% Ga 3s", "DFT's"], [278.7, 435.5, 6, "99% C 1s", "DFT's"], [522.1, 793.9, 2, "100% O 1s", "DFT's"]], "BEB_cross_section_Å²": {"12 eV": 0.43, "15 eV": 2.25, "20 eV": 6.62, "30 eV": 12.6, "50 eV": 17.4, "70 eV": 18.4, "100 eV": 17.9, "200 eV": 14.3, "500 eV": 8.58, "1000 eV": 5.29}, "its_peak": {"eV": 74, "Å²": 18.4}, "BEB_rate_coefficient_for_Maxwellian_electrons_m³_per_s": {"kT = 2 eV": 3.4e-16, "kT = 3 eV": 3.2e-15, "kT = 5 eV": 2.3e-14, "kT = 10 eV": 1.2e-13}, "agreement": "Its first level, at 10.30 eV, is 4% above ωB97M-V's vertical ionisation energy. Its peak is 9% above that on Hartree–Fock's levels, and its rate at kT = 3 eV is 8% above theirs."}, "in_ωB97M-V": {"dipole_moment_D": 0.86, "mean_polarisability_Å³": 14.0}, "atoms_in_ωB97X-D3(BJ)_Å": "Ga 0.000 0.000 0.000; H -0.008 1.155 -1.054; H -1.121 -0.366 1.017; C 3.945 -2.370 -0.215; Si 2.842 -0.992 -0.818; C 3.689 0.661 -0.585; C 2.445 -1.228 -2.633; O 1.449 -1.028 0.062; H 4.895 -2.391 -0.774; H 4.180 -2.245 0.854; H 3.454 -3.348 -0.341; H 3.926 0.839 0.476; H 3.048 1.488 -0.935; H 4.632 0.707 -1.154; H 1.933 -2.189 -2.804; H 3.362 -1.221 -3.244; H 1.790 -0.422 -3.004", "run_times": ["ωB97X-D3(BJ) relaxations of a neutral species, with its vibrations, and its single points in four functionals and with spin–orbit coupling, and its ions at that structure, its Hartree–Fock orbitals and its dipole in small fields, in PySCF (17 atoms): 519 s on 8 vCPUs (Intel Xeon).", "ωB97X-D3(BJ) single points of a neutral and its cation, with the neutral's Hartree–Fock orbitals and G0W0 levels, in PySCF (17 atoms): 185 s on 4 vCPUs (AMD EPYC)."]}